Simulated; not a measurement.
{"formula": "SrAuScSe3", "space_group": "P2_1/m", "property": "spin–orbit splittings at the band edges", "method": {"name": "r²SCAN with spin–orbit coupling", "program": "dft", "known_error": "In our tests on 11 semiconductors with no atom heavier than tellurium, r²SCAN's split-off energies were typically 5% under the measured ones (in Carrier and Wei, arXiv:cond-mat/0403409), while its gaps are usually too narrow, and its spin splittings have had only one test against measurement (Sakano et al., arXiv:1205.3005)."}, "notes": ["The bands, and so the gap, were made self-consistent with spin–orbit coupling, with no atom moved."], "caution": "The crystal's structure or ground state is in some doubt; see the notes after the results.", "values": {"r²SCAN_gap_without_the_coupling_eV": 0.05, "r²SCAN_gap_with_the_coupling_eV": 0.0}, "structure": {"cell": {"a": 8.034, "b": 4.033, "c": 9.32, "beta": 105.9}, "sites": [["Sr", "2e", 0.2157, 0.25, 0.2563], ["Au", "2e", 0.1138, 0.25, 0.5823], ["Sc", "2e", 0.6787, 0.25, 0.166], ["Se", "2e", 0.0946, 0.25, 0.8595], ["Se", "2e", 0.5617, 0.25, 0.8623], ["Se", "2e", 0.6982, 0.25, 0.4644]], "relaxed_in": "r²SCAN", "starting_structure": "a calculated one from the Open Quantum Materials Database"}, "ground_state": {"method": "r²SCAN", "program": "dft", "energy_above_hull_meV_per_atom": 66, "magnetic_order": "none"}, "notes_on_the_results": {"notes": ["With the coupling any gap is under 0.05 eV in this functional, so there are no band edges to tell of.", "HSE06 with the coupling keeps a gap, of 0.48 eV.", "The remaining notes are on the crystal's structure and ground state.", "In r²SCAN, a gap as narrow as this crystal's is often half the real one, or less."]}, "run_times": {"this_property": ["r²SCAN+SOC single point with band energies (12 atoms, 96 k-points, with a search for the band edges over many further k-points): 31 s on 16 vCPUs (AMD EPYC)."]}}